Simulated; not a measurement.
{"formula": "UB2", "space_group": "P6/mmm", "property": "relaxed structure and ground state", "method": {"name": "r²SCAN+D3", "program": "dft", "in_general": "The crystal is relaxed with density functional theory in a plane-wave PAW code, using r²SCAN+D3, with spin. That is r²SCAN, a meta-GGA functional, with the D3(BJ) correction for dispersion forces. DFT starts from a learned potential's guess (PET-MAD or PET-OMat) where that lies near the starting structure, and from the starting structure too where the guess goes far. A few collinear magnetic orders are tried wherever a moment survives, and the relaxation keeps the starting symmetry unless such an order lowers it. All this is at 0 K, for perfectly ordered crystals, without zero-point energy, spin–orbit coupling or a Hubbard U. D3 adds an attraction between pairs of atoms, whose strength goes by their elements and their numbers of neighbours. It is used with Becke–Johnson damping and without its three-body term. D4 has one, but its pair terms differ too, since they depend on charges and have other fitted numbers. In the binding between layers, chains or molecules, that difference outweighed the triples in about half of 38 crystals that we compared. For some elements the pairs' strength can change abruptly with the number of neighbours, which put steps of up to 75 meV per atom in the energies of their measured crystals as we scaled the cells. Such steps turned up with Cr, Mn, Fe, Co, Ni, Ge, Mo, Tc, Ru, Pd, In, Sn, W, Re, Tl and Pb, though seldom with some of them.", "caveats": ["The moments on uranium are the spins alone, without the orbital moment, which opposes the spin and is usually as large or larger. The real moments on uranium, and their order, may be quite different, and in many such metals they vanish.", "Spin–orbit coupling, which is left out, splits the 5f bands of uranium, and DFT can miss strong correlation in them, so the real states at the Fermi level may be quite different.", "In our tests, r²SCAN's volumes for metals with moments on uranium ran from 4% too small to 7% too large."]}, "notes": ["A partly filled 5f shell has several states in r²SCAN, and a calculation can end in one that is up to 0.1 eV per atom above the lowest, with another gap and another ranking of the magnetic orders. In our tests, r²SCAN's volumes for metals with moments on uranium ran from 4% too small to 7% too large.", "The moments on uranium are the spins alone, without the orbital moment, which opposes the spin and is usually as large or larger. The real moments on uranium, and their order, may be quite different, and in many such metals they vanish.", "Uranium has no stable isotope, so this crystal is radioactive."], "caution": "Some of these results are doubtful; see the notes after them.", "structure": {"cell": {"a": 3.07, "c": 4.036}, "sites": [["U", "1a", 0, 0, 0], ["B", "2d", "1/3", "2/3", 0.5]], "relaxed_in": "r²SCAN+D3", "starting_structure": "a measured one from the Crystallography Open Database", "before_relaxation": {"space_group": "P6/mmm", "cell": {"a": 3.13, "c": 3.989}, "sites": [["U", "1a", 0, 0, 0], ["B", "2d", "1/3", "2/3", 0.5]]}}, "values": {"volume_Å3_per_atom": 10.98, "density_g_per_cm3": 13.09, "formation_energy_eV_per_atom": -0.603, "band_gap_eV": 0.0, "magnetic_order": "ferromagnetic", "net_spin_moment_μB_per_formula_unit": 1.15, "largest_atomic_spin_moment_μB": 0.98}, "measured": ["Measured at an unlisted temperature: a = 3.130 Å and c = 3.989 Å (Toth et al., Monatshefte für Chemie - Chemical Monthly, 1961; COD 1510847). The relaxed volume is 2.7% smaller."], "notes_on_the_results": {"notes": ["Relaxed UB₂: space group P6/mmm, 3 atoms in the primitive cell, 10.98 Å³ per atom, 13.09 g/cm³", "Neighbours: U has 12 B at 2.69 Å and 6 U at 3.07 Å. B has 3 B at 1.77 Å and 6 U at 2.69 Å.", "Formation energy: −0.603 eV per atom, from α-U (space group Cmcm) and α-rhombohedral B (space group R-3m).", "Magnetism: undecided, since the lowest states are too close to rank with confidence. One has opposed spins and no net moment, and the results here are for another, which is ferromagnetic, with a net moment of 1.15 μB per formula unit (μ₀M = 0.408 T). The moments within atomic spheres, whose radii are about 0.4 of each atom's shortest bond and so grow with it, are U 0.98 μB.", "This is the lowest state found from nine collinear starts. On the structure relaxed from parallel spins, rougher runs with fewer k-points give the states these energies in meV per U, by the share of U–U pairs that are opposed: parallel, 0; none at 3.07 Å, all at 4.04 Å and none at 5.31 Å, +8.0; 1/3 at 3.07 Å, none at 4.04 Å and 2/3 at 5.31 Å (0.7 μB on U), +23; 1/3 at 3.07 Å, all at 4.04 Å and 2/3 at 5.31 Å (0.6 μB on U), +25. With each relaxed and with the full k-points, the best other state lies 2.0 meV per U higher. The list leaves out further states, from +31 up.", "Band gap (r²SCAN+D3): none, so it is a metal. The density of states at the Fermi level, averaged over about 0.1 eV, is 0.70 per eV per atom. Its spin polarisation is 19%, in favour of the majority spin. Spin–orbit coupling, which is left out, splits the 5f bands of uranium, and DFT can miss strong correlation in them, so the real states at the Fermi level may be quite different."]}, "run_times": {"this_calculation": ["r²SCAN+D3 single point, 10 runs: from 3 s (3 atoms, 1,296 k-points, light settings) to 50 s (12 atoms, 324 k-points, spin-polarised, light settings) on 4 vCPUs (AMD EPYC), summing to 2.7 min.", "r²SCAN+D3 single point, 4 runs (spin-polarised): from 10 s (12 atoms, 360 k-points, light settings) to 2.9 min (12 atoms, 2,592 k-points) on 16 vCPUs, summing to 4.1 min.", "r²SCAN+D3 relaxation (3 atoms, 1,296 k-points, spin-polarised, 5 steps): 19 s on 4 vCPUs (AMD EPYC).", "r²SCAN+D3 relaxation, 4 runs (spin-polarised): from 19 s (3 atoms, 8,228 k-points, 5 steps) to 35 s (12 atoms, 288 k-points, 6 steps) on 16 vCPUs, summing to 1.8 min.", "r²SCAN+D3 single point with band energies (3 atoms, 10,368 k-points, bands at 444 k-points, spin-polarised): 36 s on 4 vCPUs (AMD EPYC).", "s-dftd3, D3 dispersion energies at several volumes (3 atoms): 1 s on 4 vCPUs (Intel Xeon).", "Together these used 1.8 vCPU-hours."]}}